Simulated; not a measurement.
{"formula": "C2H14CuF8N2O4V2", "space_group": "P-1", "property": "relaxed structure and formation energy", "method": {"name": "r²SCAN+U+rVV10 (U = 1 eV on V)", "program": "dft", "known_error": "On molecular and organic crystals with hydrogen in our tests, none with a Hubbard U, it put 14 formation energies 0.1 eV per atom below their measured enthalpies, and made volumes 5% too small, on average. Its competing phases and elements may have used any of our builds. Put on one zero, their energies agreed within 0.13 meV per atom in nine of ten, but about one magnetic run in fifty ended in another state."}, "notes": ["The hull is built from a list of measured and predicted phases of these elements, in the same method. Most of those were relaxed by a learned potential and then loosely by DFT, which in a few left the potential's cell as it was.", "The energies of the metals with a U, and of O₂, F₂ and Cl₂, each have a shift that is fitted to measured formation enthalpies.", "In our tests on fluorides of Cr and Co, the method favoured the metal's higher valence by about 0.2 eV per metal atom, which bears on the energy above the hull.", "The formation energy leaves out zero-point energy, which matters with so much hydrogen, and in our tests those of compounds rich in N–H bonds lay 0.06 to 0.19 eV per atom below their measured enthalpies.", "An organic compound can lie far above the hull and still keep, since its bonds change only over high barriers.", "The groups are judged by their atoms' distances, and leave out bonds to metals.", "A label such as H1 counts that element's sites, in the structure's order.", "Our list of phases has no other structure of this formula, so none was compared.", "r²SCAN binds monovalent Cu in oxides too weakly against divalent Cu and the metal, by about 0.1 eV for each Cu atom in our test against measurement. So it makes Cu₂O unstable against CuO and Cu, though the real one is stable.", "r²SCAN+U+rVV10 can choose the wrong magnetic order, or give one to a crystal that really has none."], "caution": "Some of these results are doubtful; see the notes after them.", "structure": {"cell": {"a": 6.631, "b": 6.742, "c": 7.341, "alpha": 82.57, "beta": 67.08, "gamma": 72.39}, "sites": [["N", "2i", 0.0937, 0.4704, 0.2268], ["H", "2i", 0.0317, 0.4069, 0.7974], ["H", "2i", 0.1222, 0.6508, 0.5216], ["H", "2i", 0.1219, 0.3485, 0.1419], ["H", "2i", 0.1664, 0.2799, 0.4547], ["H", "2i", 0.2441, 0.5117, 0.1815], ["H", "2i", 0.2516, 0.8373, 0.6712], ["H", "2i", 0.3164, 0.6766, 0.8288], ["Cu", "1a", 0, 0, 0], ["V", "2i", 0.4491, 0.85, 0.2026], ["C", "2i", 0.0262, 0.407, 0.4384], ["O", "2i", 0.1878, 0.7825, 0.8082], ["O", "2i", 0.3592, 0.884, 0.4368], ["F", "2i", 0.1557, 0.8816, 0.1819], ["F", "2i", 0.2262, 0.2189, 0.8688], ["F", "2i", 0.4469, 0.1362, 0.1156], ["F", "2i", 0.492, 0.5603, 0.179]], "relaxed_in": "r²SCAN+U+rVV10 (U = 1 eV on V)", "before_relaxation": {"source": "a measured one from the Crystallography Open Database", "space_group": "P-1", "cell": {"a": 6.615, "b": 6.855, "c": 7.48, "alpha": 82.03, "beta": 67.56, "gamma": 72}, "sites": [["N", "2i", 0.095, 0.471, 0.2317], ["H", "2i", 0.0152, 0.4256, 0.7887], ["H", "2i", 0.1136, 0.6344, 0.5225], ["H", "2i", 0.1223, 0.3648, 0.1613], ["H", "2i", 0.142, 0.2962, 0.4625], ["H", "2i", 0.2211, 0.5106, 0.1975], ["H", "2i", 0.243, 0.83, 0.6979], ["H", "2i", 0.296, 0.694, 0.821], ["Cu", "1a", 0, 0, 0], ["V", "2i", 0.4549, 0.8472, 0.1957], ["C", "2i", 0.0231, 0.4099, 0.4399], ["O", "2i", 0.1891, 0.7866, 0.8078], ["O", "2i", 0.3679, 0.8762, 0.4243], ["F", "2i", 0.1586, 0.8806, 0.1757], ["F", "2i", 0.2193, 0.2157, 0.8691], ["F", "2i", 0.4412, 0.1337, 0.1151], ["F", "2i", 0.4997, 0.5597, 0.1775]]}}, "values": {"formation_energy_eV_per_atom": -1.419, "energy_above_hull_meV_per_atom": 83, "band_gap_eV": 0.92, "gap_is_direct": true, "least_direct_gap_eV": 0.92, "density_g_per_cm3": 2.58, "volume_Å3_per_atom": 8.73, "magnetic_order": "ferrimagnetic", "kind_of_order_is_decided_in_this_method": false, "net_moment_μB_per_formula_unit": 1.0, "covalent_groups_of_non_metals_per_formula_unit": {"C2H10N2": 1, "H2O": 2}, "dimensions_of_bonding": 1, "is_polar": false, "nearest_neighbours_Å": {"H–O": 0.98, "N–H": 1.02, "H–C": 1.09, "V–O": 1.61, "H–F": 1.7, "V–F": 1.91, "Cu–O": 1.94, "Cu–F": 1.95}, "neighbours": {"N": "3 H (1 at 1.02 and 2 at 1.03 Å) and 1 C at 1.48 Å", "H1": "1 N at 1.03 Å, facing 1 F at 1.71 Å (N–H···F 172°)", "H2 and H4": "1 C at 1.09 Å", "H3": "1 N at 1.02 Å, facing 1 F at 2.07 Å (N–H···F 151°)", "H5": "1 N at 1.03 Å, facing 1 F at 1.76 Å (N–H···F 163°)", "H6": "1 O at 1.00 Å, facing 1 O at 1.61 Å (O–H···O 169°)", "H7": "1 O at 0.98 Å, facing 1 F at 1.70 Å (O–H···F 159°)", "Cu": "2 O at 1.94 Å and 4 F (2 at 1.95 and 2 at 2.28 Å) [CuO₂F₄ octahedron, uneven bonds, angles 84 to 96°]", "V": "1 O at 1.61 Å and 5 F at 1.91 to 2.16 Å [VOF₅ octahedron, uneven bonds, angles 72 to 104°]", "C": "2 H at 1.09 Å (109° apart), 1 N at 1.48 Å and 1 C at 1.52 Å (N–C–C 109°)", "O1": "2 H at 0.98 and 1.00 Å (105° apart) and 1 Cu at 1.94 Å", "O2": "1 V at 1.61 Å", "F1": "1 Cu at 1.95 Å and 1 V at 1.96 Å (Cu–F–V 139°)", "F2": "1 H at 1.71 Å (bonded to another atom), 1 V at 1.92 Å and 1 Cu at 2.28 Å (V–F–Cu 127°)", "F3": "2 V at 1.95 and 2.16 Å (108° apart)", "F4": "1 H at 1.70 Å (bonded to another atom) and 1 V at 1.91 Å"}, "shortest_distances_of_other_pairs_Å": {"V–V": 3.33, "Cu–V": 3.65}, "lowest_mixture_of_other_formulas": [{"formula": "NH4VF4", "space_group": "P4_2/mbc", "share_of_atoms": 0.303, "formation_energy_eV_per_atom": -1.883, "structure_is_by_analogy": true}, {"formula": "VF3·2H2O", "space_group": "P2_1/c", "share_of_atoms": 0.303, "formation_energy_eV_per_atom": -1.949}, {"formula": "NH4HCO3", "space_group": "Pccn", "share_of_atoms": 0.151, "formation_energy_eV_per_atom": -0.981, "structure_is_from": "the Materials Project"}, {"formula": "NH4HF2", "space_group": "Pmna", "share_of_atoms": 0.121, "formation_energy_eV_per_atom": -1.176, "structure_is_from": "the Materials Project"}, {"formula": "H2O", "space_group": "R-3", "share_of_atoms": 0.045, "formation_energy_eV_per_atom": -1.085, "structure_is_from": "the Materials Project"}, {"formula": "C", "share_of_atoms": 0.045}, {"formula": "Cu", "share_of_atoms": 0.03}], "energy_above_that_mixture_meV_per_atom": 83}, "measured": ["Measured at 100 K: a = 6.615 Å, b = 6.855 Å, c = 7.480 Å, α = 82.03°, β = 67.56° and γ = 72.00° (Gautier et al., Journal of the American Chemical Society, 2013; COD 4121378). The relaxed volume is 3.4% smaller. In the measured cell, the relaxed fractional coordinates put every atom but H within 0.11 Å of its measured place, and every H within 0.20 Å. A measured place of H is often rough, above all where it was found with X-rays, which hardly see H and put it too near the atom that it is bonded to.", "Measured: volume 9.03 Å³/atom (100 K, diffraction)."], "notes_on_the_results": {"notes": ["DFT reaches this structure both by itself and after a learned potential has taken the relaxation's first steps. No distortion of lower symmetry was looked for, except any that an order of spins or orbitals brings, so the crystal may be unstable against one.", "Through its 2 O and 4 F, Cu shares corners with 4 V. Through its 1 O and 5 F, V shares an edge with 1 V, and corners with 2 Cu. That count leaves out N and C.", "The strongest bonds, judged by their lengths, form chains and separate C₂H₁₀N₂ groups, and the shortest contact between those is H–O at 1.61 Å. That joins two of one kind of part, and not parts of different kinds. Between atoms other than H it is O–O at 2.60 Å.", "The formation energy is relative to N₂ molecules, H₂ molecules, fcc Cu, V's fitted energy, graphite, O₂'s fitted energy and F₂'s fitted energy.", "The relaxed crystal is itself among the listed phases, one from the Materials Project, and the Materials Project or the COD lists a sample in its space group.", "The magnetic order is undecided, since the lowest states are too close to rank with confidence.", "Occupations of the d shells' natural orbitals, out of 1 for each spin, with U = 1 eV on V: V, majority 0.98, 0.35, 0.29 × 2, 0.20 and minority 0.31, 0.22 × 2, 0.19, 0.08.", "The electrons with a U may settle in several states, and this is the lowest that a search found in this cell.", "The band gap is direct, at Γ. Both edges of the gap belong to the majority spin. The valence bands are as high at the zone-boundary point k = (0, 0, 0.5), to within 0.01 eV. The conduction bands are as low at the zone-boundary point k = (0, 0.5, 0), to within 0.01 eV. Here k is in the reciprocal axes of the conventional cell.", "The crystal has moments on Cu, which has no U, and in our tests on such compounds the gap in r²SCAN+U+rVV10 was typically a third of HSE06's."]}, "run_times": {"relaxation_and_ground_state": ["The learned potential PET-OMat, first guess at the structure, which DFT may not use (33 atoms): 17 s on 4 vCPUs (AMD EPYC).", "r²SCAN+U+rVV10 single point, 29 runs: from 10 s (33 atoms, 3×3×3 k-mesh, spin-polarised, light settings) to 45 s (33 atoms, 192 k-points, spin-polarised) on 16 vCPUs (AMD EPYC), summing to 11 min.", "r²SCAN+U+rVV10 search for the lowest filling of the orbitals, 3 runs (33 atoms, 12 k-points, spin-polarised, light settings): 15 to 41 s each on 16 vCPUs (AMD EPYC), summing to 87 s.", "r²SCAN+U+rVV10 relaxation, 7 runs (spin-polarised): from 35 s (33 atoms, 140 k-points, 2 steps) to 1.9 min (66 atoms, 40 k-points, 11 steps) on 16 vCPUs (AMD EPYC), summing to 7.2 min.", "r²SCAN+U+rVV10 single point with band energies, 2 runs (33 atoms, 140 k-points, spin-polarised): 47 s (bands at 54 k-points) and 60 s (bands at 246 k-points) on 16 vCPUs (AMD EPYC).", "Together these used 5.8 vCPU-hours."]}}